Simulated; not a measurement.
{"subject": "Diffusion of one V adatom on monolayer 1T-PtSe₂", "series": ["Adatoms on monolayer 1T-PtSe₂, in which the adatom changes", "V adatoms on free-standing monolayers, in which the monolayer changes"], "substrate": "The cell has Pt₁₆Se₃₂ and one adatom, in 14.74 × 14.74 Å at 60°, and is 18.2 Å high. The sheet is free-standing, with no atom held, and its unstrained r²SCAN+rVV10 lattice constant is 3.684 Å. The clean slab was relaxed in each semilocal method, also from one random shake, which found nothing lower by over 0.02 eV.", "method": {"r²SCAN+rVV10": "Plane-wave PAW in our DFT code, with a cutoff of 570 eV (the middle of a smooth one), 2 × 2 k-points centred on Γ, Gaussian smearing of 0.01 eV extrapolated to zero, and a dipole correction. Spin is collinear, with a free moment. Each site and saddle is converged to 0.03 eV/Å on DFT's own forces, and each saddle's DFT curvature along its path is negative or nearly zero, unless a doubt says otherwise. Forces had an SCF tolerance of 1e-6 eV an atom, which is looser than the default. Each energy had the default, and the program's search for lower electronic states.", "rev-vdW-DF2": "Converged in the same way at its own lattice constant (+0.9%), with a cutoff of 420 eV. r²SCAN+rVV10's points didn't give its barriers, so it had a search of its own, from those paths.", "PBEsol": "Converged in the same way at its own lattice constant (+0.4%), with a cutoff of 420 eV. Its points began at r²SCAN+rVV10's, and it had no search of its own for other sites or paths.", "HSE06+D3(BJ)": "Single points on r²SCAN+rVV10's structures, at 420 eV, with the search for lower electronic states. D3 has its published weights, under which its coefficients can jump along a path, so the barriers are HSE06's without it. Only each route's highest saddle was repeated.", "search": "The learned potential PET-OMat-S v1.0.0, corrected to this case's 48 r²SCAN+rVV10 points, proposed the structures. From 8 unlike places it found 4 sites and traced 9 paths between sites. Exchange with the surface's atoms isn't covered. Every energy here is DFT's, but which sites a saddle joins, and the stability of each point in other directions, rest on that corrected potential.", "left_out": "The energies have no zero-point or thermal part, and no spin–orbit coupling. The cell is neutral, and the surface has no defects but those named."}, "known_errors": ["Against 87 measured barriers on flat faces, mostly of metals, r²SCAN+rVV10's median error is 26% (0.08 eV), more often too high than too low, which misses our mark of 20%. Between cases that share an adatom or a substrate and differ by over 0.1 eV, it has the right order in 169 of 186 pairs, with a mean error of 47% of the mean difference. The measurements have errors too, and those of different laboratories sometimes differ severalfold. Only 9 of them aren't on metals (Ge(001), Si(001), TiO2(110), graphene), and there the median error is 31% (0.09 eV), or 26% in PBEsol.", "Against 26 measured adsorption energies of metal atoms, nearly all on metals, r²SCAN+rVV10's median error is 26% (0.53 eV; always guessing the measured median gives 15%), and it binds too strongly in 21. That misses our mark of 10%.", "A harder search from other starts, begun on another potential, was made for 10 random cases of this sort. It changed 1 of 8 barriers by over 0.03 eV (+0.03 eV), and 1 more had a value in only one of the searches. Rearranged structures are only met by chance, and it met one over 0.1 eV below the usual search's lowest in none of those cases. In one its lowest site was 0.4 eV (15%) higher.", "In 5 random cases on sheets, a wider cell changed barriers by a mean of 0.01 eV (2% of their mean size) and at most 0.02 eV, and adsorption energies by a mean of 0.03 eV (1% of their mean size) and at most 0.08 eV. In 1 case the larger cell gave no barrier."], "meanings": "An adsorption energy is from the clean slab and the free atom, and is negative where the atom binds. A barrier for hopping is the highest saddle on the lowest route that was found from the adatom's lowest site to a copy of it, less that site's energy. A structure counts as rearranged, and not as a site, if an atom of the slab has left its place, or if the adatom lies over 2 Å below where it would touch the slab from above (by covalent radii).", "doubts": ["Some of these results are doubtful; see the notes after them."], "energies_eV": {"barrier for hopping, in the easiest direction": {"r²SCAN+rVV10": 0.575, "PBEsol": 0.905, "HSE06": 0.275}, "adsorption energy": {"r²SCAN+rVV10": -3.255, "rev-vdW-DF2": -3.669, "PBEsol": -3.97, "HSE06+D3(BJ)": -2.981}, "adsorption energy in the rearranged structure": {"r²SCAN+rVV10": -4.311}}, "not_found": ["rev-vdW-DF2 has no barrier for hopping in the easiest direction, as the paths that were tried lead down into a rearranged structure."], "agreement_between_methods": ["The barrier for hopping spans 0.630 eV among these 3 methods, or 108% of their mean size.", "The adsorption energy spans 0.989 eV among these 4 methods, or 29% of their mean size.", "They agree on the sign of each energy that more than one of them gives."], "second_code": "r²SCAN+rVV10 single points in VASP, on our DFT code's structures in that functional, at 600 eV and with its own PAW datasets, put the barrier for hopping in the easiest direction at 0.573 eV. That is -0.002 eV (-0%) from our DFT code's, and VASP's largest force on a free atom is 0.04 eV/Å.", "routes_in_r²SCAN+rVV10": {"barrier for hopping, in the easiest direction": "Routes of this height span the whole plane. On the corrected potential one of them has 5 moves, of 0.3, 0.1, 0.3, 1.9 and 1.9 Å, and advances by (-1.8, -3.2) Å. A move of under 0.3 Å is the surface's own rearrangement, such as a dimer's flip."}, "sites_and_saddles_in_r²SCAN+rVV10": {"lowest site": {"nearest_neighbours_A": "1 Se at 2.38, 1 Se at 2.42, 1 Se at 2.45, 1 Se at 2.51, 1 Pt at 2.52, 1 Pt at 2.65, 1 Pt at 2.79", "height_over_the_clean_slab's_outermost_atom_A": 0.09, "most_displaced_atom_of_the_slab": "Se, by 0.87 Å", "adatom's_Bader_charge_e": 1.28, "adatom's_Hirshfeld_moment_muB": 1.99, "cell's_moment_muB": 3.0, "highest_filled_and_lowest_empty_level_at_the_sampled_k_points_from_the_vacuum_eV": {"r²SCAN+rVV10": [-4.73, -4.62], "HSE06+D3(BJ)": [-4.81, -4.37]}, "atoms_around_the_adatom_A": "V 0.00 0.00 0.00; Se -0.73 2.22 0.44; Se 1.88 -1.51 0.03; Se -2.06 -1.33 0.19; Se -0.20 -0.23 -2.49; Pt 1.91 0.68 -1.49; Pt -2.19 0.90 -1.19; Pt -0.12 -2.47 -1.29; Se 3.63 1.78 -0.15; Se 1.62 2.81 -2.58; Pt -0.20 3.98 -1.29"}, "saddle of the hop": {"energy_over_the_lowest_site_eV": 0.575, "nearest_neighbours_A": "1 Se at 2.33, 1 Pt at 2.47, 1 Se at 2.54", "height_over_the_clean_slab's_outermost_atom_A": 0.71, "most_displaced_atom_of_the_slab": "Se, by 1.11 Å, with its neighbours 1 V at 2.33, 1 Pt at 2.53, 1 Pt at 2.60 Å", "adatom's_Bader_charge_e": 1.15, "adatom's_Hirshfeld_moment_muB": 2.7, "cell's_moment_muB": 3.0, "highest_filled_and_lowest_empty_level_at_the_sampled_k_points_from_the_vacuum_eV": {"r²SCAN+rVV10": [-5.07, -4.39], "HSE06+D3(BJ)": [-5.27, -4.14]}, "adatom's_rough_share_of_the_motion_along_the_path": 0.89, "atoms_around_the_adatom_A": "V 0.00 0.00 0.00; Se -2.30 0.36 -0.06; Pt 0.54 -1.09 -2.14; Se 2.42 0.03 -0.75; Pt -1.52 2.15 -1.78; Se 0.45 3.17 -0.57; Se 0.48 -3.15 -0.74; Se 0.28 1.09 -3.22; Pt 2.24 2.15 -2.04; Pt -3.40 -1.02 -1.87; Se -1.47 -1.98 -3.18"}, "other site 1": {"energy_over_the_lowest_site_eV": 0.031, "nearest_neighbours_A": "3 Se at 2.44, 1 Se at 2.50, 1 Pt at 2.64, 1 Pt at 2.66, 1 Pt at 2.67", "height_over_the_clean_slab's_outermost_atom_A": 0.1, "most_displaced_atom_of_the_slab": "Se, by 0.75 Å", "adatom's_Bader_charge_e": 1.31, "adatom's_Hirshfeld_moment_muB": 1.93, "cell's_moment_muB": 3.0, "atoms_around_the_adatom_A": "V 0.00 0.00 0.00; Se -1.81 -1.58 0.39; Se 0.01 2.44 -0.06; Se 1.83 -1.57 0.38; Se 0.01 -0.04 -2.50; Pt 0.01 -2.35 -1.20; Pt -1.83 1.29 -1.43; Pt 1.86 1.28 -1.42"}, "rearranged structure": {"energy_over_the_lowest_site_eV": -1.056, "place": "beneath the surface", "nearest_neighbours_A": "1 Pt at 2.39, 2 Se at 2.42, 1 Se at 2.44", "height_over_the_clean_slab's_outermost_atom_A": -0.65, "most_displaced_atom_of_the_slab": "Pt, by 1.71 Å, with its neighbours 1 V at 2.39, 2 Se at 2.40, 1 Se at 2.50 Å", "adatom's_Bader_charge_e": 1.4, "adatom's_Hirshfeld_moment_muB": 1.77, "cell's_moment_muB": 1.0, "highest_filled_and_lowest_empty_level_at_the_sampled_k_points_from_the_vacuum_eV": {"r²SCAN+rVV10": [-5.38, -4.98]}, "atoms_around_the_adatom_A": "V 0.00 0.00 0.00; Pt 0.32 0.19 -2.36; Se 0.11 -2.26 0.87; Se -1.90 1.23 0.86; Se 2.01 1.16 0.75; Se -1.83 -1.06 -2.07; Se 2.20 -1.30 -2.25; Se -0.03 2.56 -2.25; Pt -1.74 -3.13 -0.62; Pt -3.58 0.06 -0.62; Pt 1.94 -3.19 -0.62; Pt -1.79 3.28 -0.62; Pt 3.74 0.01 -0.69; Pt 1.88 3.24 -0.69"}}, "in_the_other_searches": {"rev-vdW-DF2": {"lowest site": {"nearest_neighbours_A": "1 Se at 2.37, 1 Se at 2.41, 1 Se at 2.45, 1 Se at 2.46, 1 Pt at 2.50, 1 Pt at 2.64, 1 Pt at 2.80", "size_of_the_adatom's_moment_muB": 1.55}}}, "clean_surface": {"band_edges_on_a_Γ_centred_3x3_mesh_from_the_vacuum_eV": {"r²SCAN+rVV10": [-5.95, -4.36], "HSE06+D3(BJ)": [-6.08, -4.12]}, "the_same_at_the_k_points_of_the_adatom's_runs,_which_can_miss_the_edges": {"r²SCAN+rVV10": [-5.95, -4.35], "HSE06+D3(BJ)": [-6.08, -4.12]}}, "free_atom": {"moment_muB": {"r²SCAN+rVV10": 5.0, "rev-vdW-DF2": 5.0, "PBEsol": 5.0, "HSE06+D3(BJ)": 5.0}, "has_fractional_occupations_in": ["rev-vdW-DF2", "PBEsol"], "note": "Each is that method's lowest state, while the real atom has 3 unpaired electrons (by ASE's table)."}, "notes_on_the_results": {"doubts": ["r²SCAN+rVV10 converged on a lower minimum than the one given, which the search's last paths don't include, so it may have missed a lower site.", "The search met a structure in which the atom has gone beneath the surface, or displaced or reacted with its atoms, and which is 1.06 eV lower in r²SCAN+rVV10 and 0.98 eV lower in rev-vdW-DF2. So any barriers are those of a metastable adatom, and the barrier to that structure, which wasn't calculated, may be lower.", "In r²SCAN+rVV10 a path between sites that is lower than the hop leads down into a rearranged structure, on the corrected potential. It wasn't counted as a hop, so the atom may well sink or react before it hops, and no rates are given.", "In r²SCAN+rVV10 the other site 1 has partly filled or nearly touching levels, so the energy and moment there may depend on the cell and the k-mesh, and no polaron was sought."]}, "run_times": ["r²SCAN+rVV10 scan of a sheet's lattice constant in our DFT code (3 atoms): 21 s on 8 vCPUs (AMD EPYC).", "r²SCAN+rVV10 relaxation of a clean slab in our DFT code (48 atoms): 189 s on 16 vCPUs (AMD EPYC).", "search for sites and paths on the learned potential PET-OMat-S v1.0.0 (49 atoms): 68 s on 8 vCPUs (AMD EPYC).", "r²SCAN+rVV10 single points that steer the search in our DFT code, 7 runs (49 atoms): 15 to 34 s each on one H100.", "search for sites and paths on the learned potential PET-OMat-S v1.0.0, corrected to the DFT points so far, 6 runs (49 atoms): 79 to 4,258 s each on 8 vCPUs (Intel Xeon).", "r²SCAN+rVV10 points that settle a minimum, and its search for lower states, in our DFT code, 4 runs (49 atoms): 40 to 103 s each on one H100.", "r²SCAN+rVV10 points that settle a saddle, and its search for lower states, in our DFT code, 2 runs (49 atoms): 46 to 55 s each on one H100.", "search for sites and paths on the learned potential PET-OMat-S v1.0.0, corrected to the DFT points so far (49 atoms): 2,919 s on 16 vCPUs (AMD EPYC).", "r²SCAN+rVV10 single point of a clean slab, with the search for lower states, in our DFT code (48 atoms): 529 s on 16 vCPUs (Intel Xeon).", "r²SCAN+rVV10 states of a free atom in our DFT code (1 atoms): 83 s on 8 vCPUs (AMD EPYC).", "r²SCAN+rVV10 single point of a clean slab, for its band edges, in our DFT code (48 atoms): 19 s on 32 vCPUs (Intel Xeon).", "r²SCAN+rVV10 single points for the adatom's vibrations in our DFT code, 2 runs (49 atoms): 31 to 38 s each on one H100.", "rev-vdW-DF2 scan of a sheet's lattice constant in our DFT code (3 atoms): 20 s on 8 vCPUs (AMD EPYC).", "rev-vdW-DF2 relaxation of a clean slab in our DFT code, 2 runs (48 atoms): 35 to 145 s each on 16 vCPUs (Intel Xeon, Intel Xeon Platinum 8488C).", "rev-vdW-DF2 single point of a clean slab, with the search for lower states, in our DFT code (48 atoms): 95 s on 16 vCPUs (Intel Xeon).", "rev-vdW-DF2 states of a free atom in our DFT code (1 atoms): 48 s on 8 vCPUs (AMD EPYC).", "rev-vdW-DF2 points that settle a minimum, and its search for lower states, in our DFT code, 4 runs (49 atoms): 30 to 56 s each on one H100.", "rev-vdW-DF2 points that settle a saddle, and its search for lower states, in our DFT code (49 atoms): 50 s on one H100.", "rev-vdW-DF2 single points that steer the search in our DFT code (49 atoms): 14 s on one H100.", "PBEsol scan of a sheet's lattice constant in our DFT code (3 atoms): 13 s on 8 vCPUs (AMD EPYC).", "PBEsol relaxation of a clean slab in our DFT code, 2 runs (48 atoms): 21 to 378 s each on 16 vCPUs (AMD EPYC, Intel Xeon).", "PBEsol single point of a clean slab, with the search for lower states, in our DFT code (48 atoms): 104 s on 16 vCPUs (Intel Xeon).", "PBEsol states of a free atom in our DFT code (1 atoms): 22 s on 8 vCPUs (AMD EPYC).", "PBEsol points that settle a minimum, and its search for lower states, in our DFT code, 2 runs (49 atoms): 27 to 29 s each on one H100.", "PBEsol points that settle a saddle, and its search for lower states, in our DFT code (49 atoms): 31 s on one H100.", "HSE06+D3(BJ) single point of a clean slab, with the search for lower states, in our DFT code (48 atoms): 36 s on one H100.", "HSE06+D3(BJ) states of a free atom in our DFT code (1 atoms): 238 s on 8 vCPUs (Intel Xeon).", "HSE06+D3(BJ) single point of a clean slab, for its band edges, in our DFT code (48 atoms): 9 s on one H100.", "HSE06+D3(BJ) single points, with the search for lower states, in our DFT code (49 atoms): 81 s on one H100."]}